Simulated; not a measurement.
{"formula": "TaIr7", "space_group": "Fm-3m", "property": "lattice thermal conductivity", "of": {"temperature_K": 600}, "method": {"name": "the phonons' Boltzmann equation with three-phonon, four-phonon and isotope scattering but none by electrons, and wave-like tunnelling between branches, on forces from r²SCAN", "program": "The DFT code, phono3py 4.13 and FourPhonon 1.3, with our own scripts for the force constants", "known_error": "In our test on six metals, against the lattice's part in published calculations that have the electrons' scattering, three came within 15% and three were about 2 to 4 times too high, and four carbides and nitrides that we checked for their high values were 4 to 9 times too high."}, "notes": ["Its metals are perfectly ordered here, and a real alloy of them may not be. The conductivity is the ordered model's. Scattering by disorder is left out, so the disordered alloy's may be several times lower, above all where it mixes unlike masses.", "The conductivity is a mean over directions, for the perfect lattice as it is at 0 K, whether or not that survives to this temperature.", "The force constants were fitted to the forces in 62 randomly displaced supercells, without the long-range forces of Born charges, which need a gap.", "In r²SCAN the crystal has no gap, or one of under 0.1 eV. Heat that electrons carry, which is most of a good metal's, is left out, and so is their scattering of phonons. In our test, InAs, InSb and black phosphorus, whose calculated gaps are under 0.1 eV, came within 13% of their measured conductivities. Cu, TiC and θ-TaN came within 15% of the lattice's part in published calculations that have that scattering, but W was 4 times as high. Al was about 2 to 3.5 times as high as published even without it.", "The strongest bonds set the cubic forces' share, which says little of a loosely held atom.", "The carriers' medians are weighted by the heat that each mode carries, and that of the free path needn't be the product of the other two. These medians follow whichever modes still carry the heat, so more scattering can raise them.", "Branches are counted from the lowest at each wavevector.", "The phonons' mesh has 1,331 wavevectors, and a listed mode's share of the heat is that of all its equivalent wavevectors together. The modes nearest Γ also stand for the longer waves that the mesh misses, so their shares, and those of the lowest frequencies, depend on the mesh. The four-phonon rates are sampled at random, so the lifetime and share of a mode that is scattered mostly that way can be far off.", "Tunnelling between branches is in the conductivity, and is left out of the shares of the heat and of the medians. Tunnelling isn't calculated again for any figure in grains, with one isotope or without four-phonon scattering.", "The grains' walls are taken to scatter every phonon.", "This cell is nearly made up of copies of a smaller one, whose branches it folds together, so tunnelling's share isn't settled. In our test, on structures that a learned potential relaxed and with its forces, practically pure MgO, Si and AlN in cells of 16 to 64 atoms got 11 to 25% less conductivity than in their own cells, and up to 22% of it counted as tunnelling, against under 1%.", "The heat capacity and the diffusivity too are the vibrations' alone.", "The supercells' electrons are smeared by 0.2 eV, which weakens any anomaly that comes from the Fermi surface.", "Wavevectors q are in the reciprocal axes of the conventional cell.", "The values leave out spin–orbit coupling."], "caution": "Some of these results are doubtful; see the notes after them.", "values": {"conductivity_W_per_m_K": 8.8, "isotopically_pure_conductivity_W_per_m_K": 8.8, "conductivity_in_100_nm_grains_W_per_m_K": 7.1, "lattice_thermal_diffusivity_mm2_per_s": 3.1, "isochoric_heat_capacity_MJ_per_m3_K": 2.82, "heat_carriers": {"median_free_path_nm": 18, "median_speed_km_per_s": 2.1, "median_lifetime_ps": 8.8, "percent_of_heat_capacity_that_carries_half_the_heat": 5.5}, "frequency_below_which_heat_is_carried_cm-1": {"50%": 103, "90%": 142}, "percent_of_heat_by_frequency_cm-1": {"0 to 40": 9, "40 to 60": 4, "60 to 80": 9, "80 to 100": 22, "100 to 120": 32, "120 to 140": 14, "140 to 160": 8, "over 160": 3}, "percent_of_heat_by_branch": {"1": 17, "2": 18, "3": 23, "4": 7, "5": 5, "6": 5, "7 to 24": 25}, "modes_that_carry_the_most_heat": [{"branch": 3, "at": "q = (4/11, 2/11, 2/11)", "equivalent_wavevectors": 24, "frequency_cm-1": 99, "speed_km_per_s": 4.3, "lifetime_ps": 16, "percent_of_heat": 2.6}, {"branch": 3, "at": "q = (5/11, 1/11, 1/11)", "equivalent_wavevectors": 24, "frequency_cm-1": 100, "speed_km_per_s": 4.2, "lifetime_ps": 15, "percent_of_heat": 2.3}, {"branch": 3, "at": "q = (3/11, 3/11, 1/11)", "equivalent_wavevectors": 24, "frequency_cm-1": 89, "speed_km_per_s": 4.5, "lifetime_ps": 12, "percent_of_heat": 2.1}, {"branch": 3, "at": "q = (2/11, 0, 0)", "equivalent_wavevectors": 6, "frequency_cm-1": 40, "speed_km_per_s": 5.0, "lifetime_ps": 25, "percent_of_heat": 2.1}, {"branch": 3, "at": "q = (4/11, 2/11, 0)", "equivalent_wavevectors": 24, "frequency_cm-1": 89, "speed_km_per_s": 4.4, "lifetime_ps": 11, "percent_of_heat": 1.9}, {"branch": 3, "at": "q = (1/11, 1/11, 1/11)", "equivalent_wavevectors": 8, "frequency_cm-1": 38, "speed_km_per_s": 5.6, "lifetime_ps": 12, "percent_of_heat": 1.8}, {"branch": 3, "at": "q = (3/11, 1/11, 1/11)", "equivalent_wavevectors": 24, "frequency_cm-1": 68, "speed_km_per_s": 5.0, "lifetime_ps": 7.1, "percent_of_heat": 1.8}, {"branch": 6, "at": "q = (5/11, 3/11, 1/11)", "equivalent_wavevectors": 48, "frequency_cm-1": 113, "speed_km_per_s": 3.0, "lifetime_ps": 10, "percent_of_heat": 1.6}], "heat_capacity_weighted_anharmonic_linewidth_percent_of_frequency": 0.72, "cubic_forces_at_classical_thermal_displacements_percent_of_harmonic": 19, "four_phonon_percent_of_heat_carrying_phonons_scattering": 38, "tunnelling_percent_of_conductivity": null}, "structure": {"cell": {"a": 7.746}, "sites": [["Ta", "4a", 0, 0, 0], ["Ir", "4b", 0.5, 0.5, 0.5], ["Ir", "24d", 0, 0.25, 0.25]], "relaxed_in": "r²SCAN", "starting_structure": "a calculated one from the Alexandria database"}, "ground_state": {"method": "r²SCAN", "program": "dft", "energy_above_hull_meV_per_atom": 44, "magnetic_order": "none"}, "notes_on_the_results": {"notes": ["Its phonons live so long that scattering by electrons, which is left out, may well dominate. So the conductivity may be several times too high, and fall too fast with temperature.", "The conductivity would be 128% higher without four-phonon scattering, and 2% lower in the relaxation-time approximation. The rise without four-phonon scattering is more than those collisions' share suggests, partly since it rests on modes with little other scattering, which are sampled coarsely.", "Our own correction for the longest sound waves, which phono3py's mesh samples poorly, gives 3% of the conductivity.", "A separate calculation of its harmonic spectrum, by frozen waves, found no imaginary mode at its own wavevectors."]}, "run_times": {"this_property": ["Drawing of randomly displaced supercells: 1 s on 4 vCPUs (Intel Xeon).", "r²SCAN single point, 66 runs: from 15 s (24 atoms, 50 k-points) to 2.4 min (40 atoms, 50 k-points) on 16 vCPUs, summing to 77 min.", "phono3py and FourPhonon, phonon Boltzmann transport with three-phonon scattering and randomly sampled four-phonon processes, after a fit of force constants to given forces (8 atoms, 1,331 three-phonon q-points): 1.9 min on 16 vCPUs (AMD EPYC).", "Together these used 21 vCPU-hours."]}}